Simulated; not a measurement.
{"formula": "Bi2MoO6", "space_group": "P2_1/c", "property": "relaxed structure and ground state", "method": {"name": "r²SCAN+D3", "program": "dft", "in_general": "The crystal is relaxed with density functional theory in a plane-wave PAW code, using r²SCAN+D3, with spin. That is r²SCAN, a meta-GGA functional, with the D3(BJ) correction for dispersion forces. DFT starts from a learned potential's guess (PET-MAD or PET-OMat) where that lies near the starting structure, and from the starting structure too where the guess goes far. A few collinear magnetic orders are tried wherever a moment survives, and the relaxation keeps the starting symmetry unless such an order lowers it. All this is at 0 K, for perfectly ordered crystals, without zero-point energy, spin–orbit coupling or a Hubbard U. D3 adds an attraction between pairs of atoms, whose strength goes by their elements and their numbers of neighbours. It is used with Becke–Johnson damping and without its three-body term. D4 has one, but its pair terms differ too, since they depend on charges and have other fitted numbers. In the binding between layers, chains or molecules, that difference outweighed the triples in about half of 38 crystals that we compared. For some elements the pairs' strength can change abruptly with the number of neighbours, which put steps of up to 75 meV per atom in the energies of their measured crystals as we scaled the cells. Such steps turned up with Cr, Mn, Fe, Co, Ni, Ge, Mo, Tc, Ru, Pd, In, Sn, W, Re, Tl and Pb, though seldom with some of them.", "caveats": ["Spin–orbit coupling, which is left out, may narrow this gap. In our tests on 266 insulators with bismuth, pooled over methods from PBE and r²SCAN to hybrids and G₀W₀, it took 0.45 eV off the gap in the median, and up to 1.7."]}, "notes": ["The dispersion term of r²SCAN+D3 can change abruptly with an atom's number of neighbours. As we scaled measured crystals' cells, this put steps of up to 13 meV per atom in the energies of some with Mo. We didn't check this crystal or its elements' references for such a step. One could make its cell and energy wrong."], "caution": "Some of these results are doubtful; see the notes after them.", "values": {"volume_Å3_per_atom": 14.9, "density_g_per_cm3": 7.55, "formation_energy_eV_per_atom": -1.764, "band_gap_eV": 2.73, "least_direct_gap_eV": 2.73, "magnetic_order": "none"}, "structure": {"cell": {"a": 17.189, "b": 22.436, "c": 5.565, "beta": 90.46}, "sites": [["Bi", "4e", 0.0725, 0.1924, 0.0189], ["Bi", "4e", 0.0895, 0.6907, 0.0651], ["Bi", "4e", 0.0909, 0.569, 0.4945], ["Bi", "4e", 0.2421, 0.5692, 0.9974], ["Bi", "4e", 0.2425, 0.1953, 0.4956], ["Bi", "4e", 0.2436, 0.6887, 0.5594], ["Bi", "4e", 0.407, 0.6941, 0.9884], ["Bi", "4e", 0.4124, 0.0647, 0.4997], ["Mo", "4e", 0.0848, 0.0675, 0.5018], ["Mo", "4e", 0.2662, 0.0619, 0.0014], ["Mo", "4e", 0.4158, 0.1826, 0.0099], ["Mo", "4e", 0.42, 0.5563, 0.5088], ["O", "4e", 0.0149, 0.0943, 0.706], ["O", "4e", 0.0137, 0.249, 0.276], ["O", "4e", 0.0348, 0.0393, 0.2531], ["O", "4e", 0.0428, 0.6539, 0.4061], ["O", "4e", 0.1387, 0.0082, 0.6283], ["O", "4e", 0.1389, 0.1326, 0.4058], ["O", "4e", 0.165, 0.6149, 0.7491], ["O", "4e", 0.1678, 0.7495, 0.2584], ["O", "4e", 0.1741, 0.6161, 0.2513], ["O", "4e", 0.1799, 0.2486, 0.7476], ["O", "4e", 0.2042, 0.0093, 0.1282], ["O", "4e", 0.2074, 0.1158, 0.8693], ["O", "4e", 0.3004, 0.6505, 0.9017], ["O", "4e", 0.3147, 0.1003, 0.2515], ["O", "4e", 0.3198, 0.0256, 0.7612], ["O", "4e", 0.3404, 0.228, 0.126], ["O", "4e", 0.3488, 0.7445, 0.2533], ["O", "4e", 0.3539, 0.6045, 0.3686], ["O", "4e", 0.3668, 0.5098, 0.7141], ["O", "4e", 0.3708, 0.1389, 0.7754], ["O", "4e", 0.4608, 0.1429, 0.2521], ["O", "4e", 0.4743, 0.5206, 0.272], ["O", "4e", 0.4791, 0.601, 0.6959], ["O", "4e", 0.4873, 0.2272, 0.8803]], "relaxed_in": "r²SCAN+D3", "starting_structure": "a measured one from the Crystallography Open Database", "before_relaxation": {"space_group": "P2_1/c", "cell": {"a": 17.244, "b": 22.429, "c": 5.586, "beta": 90.49}, "sites": [["Bi", "4e", 0.0728, 0.1925, 0.0183], ["Bi", "4e", 0.0895, 0.6906, 0.0668], ["Bi", "4e", 0.0912, 0.5691, 0.4962], ["Bi", "4e", 0.2421, 0.5694, 0.9992], ["Bi", "4e", 0.2432, 0.1954, 0.4969], ["Bi", "4e", 0.2439, 0.6887, 0.563], ["Bi", "4e", 0.4067, 0.6938, 0.9903], ["Bi", "4e", 0.4111, 0.0641, 0.4994], ["Mo", "4e", 0.0837, 0.0686, 0.4985], ["Mo", "4e", 0.2672, 0.0616, 0.0025], ["Mo", "4e", 0.4161, 0.1829, 0.0125], ["Mo", "4e", 0.4179, 0.5567, 0.5033], ["O", "4e", 0.0128, 0.0942, 0.7], ["O", "4e", 0.0151, 0.2485, 0.276], ["O", "4e", 0.0359, 0.0424, 0.246], ["O", "4e", 0.0439, 0.6556, 0.411], ["O", "4e", 0.1361, 0.0092, 0.62], ["O", "4e", 0.1364, 0.134, 0.411], ["O", "4e", 0.1659, 0.6149, 0.749], ["O", "4e", 0.1684, 0.7495, 0.258], ["O", "4e", 0.172, 0.6158, 0.252], ["O", "4e", 0.1813, 0.2485, 0.748], ["O", "4e", 0.2039, 0.0088, 0.122], ["O", "4e", 0.2088, 0.1157, 0.871], ["O", "4e", 0.2982, 0.652, 0.904], ["O", "4e", 0.3129, 0.0991, 0.259], ["O", "4e", 0.3198, 0.0256, 0.76], ["O", "4e", 0.3415, 0.2281, 0.128], ["O", "4e", 0.3498, 0.7453, 0.253], ["O", "4e", 0.3515, 0.6045, 0.366], ["O", "4e", 0.3659, 0.5092, 0.709], ["O", "4e", 0.3733, 0.1375, 0.781], ["O", "4e", 0.4604, 0.1445, 0.253], ["O", "4e", 0.472, 0.5223, 0.269], ["O", "4e", 0.4753, 0.6016, 0.689], ["O", "4e", 0.4882, 0.2275, 0.883]]}}, "measured": ["The calculation began from the structure of COD 1525625 (Begue et al., Solid State Sciences, 2000)."], "notes_on_the_results": {"notes": ["Relaxed Bi₂MoO₆: space group P2_1/c, 144 atoms in the primitive cell, 14.90 Å³ per atom, 7.55 g/cm³", "Neighbours: Bi1 and Bi4 have 8 O (3 at 2.12 to 2.20 and 5 at 2.59 to 3.01 Å). Bi2 has 7 O at 2.16 to 2.92 Å [1 more O at 3.18 Å]. Bi3 has 8 O (3 at 2.13 to 2.24 and 5 at 2.54 to 2.99 Å). Bi5 and Bi6 have 8 O at 2.14 to 2.97 Å. Bi7 has 7 O (3 at 2.12 to 2.14 and 4 at 2.63 to 2.93 Å) [BiO₃ trigonal pyramid; 1 more O at 3.06 Å]. Bi8 has 8 O at 2.31 to 2.67 Å. Mo1, Mo2, Mo3 and Mo4 have 4 O at 1.74 to 1.83 Å [MoO₄ tetrahedron, angles 104 to 123°]. O1, O3, O19, O20 and O21 have 1 Mo at 1.74 to 1.80 Å and 2 Bi (1 at 2.38 to 2.64 and 1 at 2.92 to 2.99 Å). O2 has 4 Bi (3 at 2.13 to 2.38 and 1 at 2.92 Å). O4 and O13 have 3 Bi at 2.13 to 2.30 Å. O5, O11, O12, O16, O23 and O24 have 1 Mo at 1.74 to 1.77 Å and 2 Bi at 2.51 to 3.01 Å. O6, O14 and O15 have 1 Mo at 1.81 to 1.83 Å and 2 Bi (1 at 2.31 to 2.34 and 1 at 2.78 to 2.90 Å). O7 has 4 Bi (3 at 2.16 to 2.39 and 1 at 2.77 Å). O8 has 4 Bi (2 at 2.16 to 2.21 and 2 at 2.52 to 2.56 Å, the nearest two 120° apart). O9 has 4 Bi at 2.12 to 2.64 Å. O10 and O17 have 4 Bi (2 at 2.12 to 2.15 and 2 at 2.58 to 2.79 Å, the nearest two 120 to 123° apart). O18 and O22 have 1 Mo at 1.75 to 1.81 Å and 2 Bi at 2.66 to 2.92 Å. The shortest Bi–Bi distance is 3.62 Å, Bi–Mo 3.73 Å and Mo–Mo 3.73 Å.", "Formation energy: −1.764 eV per atom, from rhombohedral Bi (space group R-3m), bcc Mo (space group Im-3m) and O₂ molecules.", "D3's coefficients for Mo aren't steady in this crystal. As its lengths go from 85% to 102%, their change moves D3's energy by 15.2 meV per atom, by the program s-dftd3. In our tests of HSE06+D3, crystals in which it moved by over 8 meV per atom typically came out 2% larger in volume than in r²SCAN+rVV10, and others 3% smaller. So this cell and its energy may be false.", "Magnetism: no moments survive from a start with parallel spins.", "Band gap (r²SCAN+D3): 2.73 eV, direct, at a point near k = (0.18, 0, 0.5). The conduction bands are as low at the zone-boundary point k = (0, 0.5, 0.5), to within 0.01 eV. Spin–orbit coupling, which is left out, may narrow this gap. In our tests on 266 insulators with bismuth, pooled over methods from PBE and r²SCAN to hybrids and G₀W₀, it took 0.45 eV off the gap in the median, and up to 1.7. Here k is in the reciprocal axes of the conventional cell."], "on_the_method": {"caveats": ["D3's coefficients for Mo aren't steady in this crystal. As its lengths go from 85% to 102%, their change moves D3's energy by 15.2 meV per atom, by the program s-dftd3. In our tests of HSE06+D3, crystals in which it moved by over 8 meV per atom typically came out 2% larger in volume than in r²SCAN+rVV10, and others 3% smaller. So this cell and its energy may be false.", "D3's coefficients change steeply with this crystal's size, which may have given it a false cell, energy, modulus or magnetic order."]}}, "run_times": {"this_calculation": ["The learned potential PET-MAD, first guess at the structure, which DFT may not use (144 atoms): 48 s on 4 vCPUs (AMD EPYC).", "r²SCAN+D3 single point (144 atoms, 6 k-points, spin-polarised): 2.1 min on 16 vCPUs (Intel Xeon).", "r²SCAN+D3 relaxation, 2 runs (144 atoms): 2.8 min (6 k-points, 11 steps) and 3.0 min (28 k-points, 2 steps) on 16 vCPUs.", "r²SCAN+D3 single point with band energies, 5 runs (144 atoms, 6 k-points): from 85 s (bands at 8 k-points) to 5.7 min (bands at 28 k-points) on 16 vCPUs, summing to 13 min.", "s-dftd3, D3 dispersion energies at several volumes (144 atoms): 2 s on 4 vCPUs (AMD EPYC).", "Together these used 5.7 vCPU-hours."]}}